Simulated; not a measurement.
{"formula": "K2Ag2GeS4", "space_group": "Fddd", "property": "Bader charges", "method": {"name": "r²SCAN, with Bader's analysis of the density", "program": "our DFT code", "known_error": "In our tests on over 100 crystals, our DFT code's and VASP's mean charges of an element differed by 0.01 e in the median, and by about 0.3 e at most, in perchlorates, where our DFT code's match a calculation with all the electrons."}, "notes": ["A Bader charge is not an oxidation state: in a salt it's usually smaller, and in an alloy it also counts how the atoms share the space.", "Our own script averages the atoms' charges, and gives any maximum of the density on a bond between two like atoms of a non-metal or metalloid to those atoms.", "The remaining notes are on the crystal's structure and ground state.", "The crystal's relaxation began in space group C2/c with 18 atoms in the primitive cell, and ended within 0.03 Å of the higher symmetry of space group Fddd.", "r²SCAN puts Cu's and Ag's filled d levels too high, so such a compound's gap is typically 0.6 to 1.1 eV too narrow, and can close."], "values": {"mean_charges_e": {"K": 0.84, "Ag": 0.35, "Ge": 1.37, "S": -0.94}, "mean_basin_volumes_Å3": {"K": 21.9, "Ag": 23.4, "Ge": 12.9, "S": 30.3}}, "structure": {"origin_choice": 2, "cell": {"a": 6.378, "b": 13.378, "c": 21.075}, "sites": [["K", "16g", 0.125, 0.125, 0.3123], ["Ag", "16g", 0.125, 0.125, 0.5516], ["Ge", "8a", 0.125, 0.125, 0.125], ["S", "32h", 0.0668, 0.273, 0.4357]], "relaxed_in": "r²SCAN", "starting_structure": "a measured one from the Crystallography Open Database"}, "ground_state": {"method": "r²SCAN", "program": "our DFT code", "energy_above_hull_meV_per_atom": 0, "magnetic_order": "none"}, "run_times": {"this_property": ["Our DFT code, r²SCAN single point with Bader charges (18 atoms, 96 k-points): 13 s on 16 vCPUs (AMD EPYC)."]}}